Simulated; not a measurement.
{"formula": "BaMn2AmO5", "space_group": "P4/mmm", "property": "band gap", "method": {"name": "HSE06, without phonons or spin–orbit coupling", "program": "dft", "known_error": "In our tests HSE06 left no gap in two magnets that are measured to have one of about 1 eV or more."}, "notes": ["The calculation keeps the crystal's symmetry, so it could miss a gap that needs orbitals or charges to order, or atoms to pair.", "The remaining notes are on the crystal's structure and ground state.", "Nearly all the compounds of Am from which the hull is built are copies of like elements' compounds, so a missing competing phase is likelier than usual.", "A partly filled 5f shell has several states in r²SCAN, and a calculation can end in one that is up to 0.1 eV per atom above the lowest, with another gap and another ranking of the magnetic orders. In our tests against measurement, r²SCAN bound trivalent americium too weakly, by about 0.8 eV for each Am atom, and tetravalent by 0.4. So it can make americium divalent where it really isn't.", "The ground state's moments on americium are the spins alone, without the orbital moments that spin–orbit coupling brings. In trivalent americium, the usual kind, the orbital moment cancels the spin, so americium may really have no moment.", "r²SCAN puts the filled 5f levels of americium too high and the empty ones too low, which can close a gap, and then makes its magnetic order unreliable.", "r²SCAN+U can choose the wrong magnetic order, or give one to a crystal that really has none."], "caution": "The crystal's structure or ground state is in some doubt; see the notes after the results.", "structure": {"cell": {"a": 3.974, "c": 7.663}, "sites": [["Ba", "1a", 0, 0, 0], ["Mn", "2h", 0.5, 0.5, 0.2641], ["Am", "1b", 0, 0, 0.5], ["O", "1c", 0.5, 0.5, 0], ["O", "4i", 0, 0.5, 0.308]], "relaxed_in": "r²SCAN+U (U = 1.7 eV on Mn)", "starting_structure": "a guess, made by putting other elements into another crystal's structure, with its cell estimated from like compounds, by learned potentials and a fit to DFT's volumes"}, "values": {"band_gap_eV": 0.0, "sizes_of_the_largest_moments_within_atomic_spheres_μB": {"Am": 5.53, "Mn": 3.73}}, "ground_state": {"method": "r²SCAN+U", "program": "dft", "energy_above_hull_meV_per_atom": 0, "band_gap_eV": 0.0, "band_gap_with_spin_orbit_eV": 0.0, "magnetic_order": "ferrimagnetic", "kind_of_order_is_decided_in_this_method": false}, "notes_on_the_results": {"notes": ["Neither spin has a gap at the Fermi level in HSE06.", "The remaining notes are on the crystal's structure and ground state.", "The magnetic order is undecided, since the lowest states are too close to rank with confidence.", "In its magnetic order, a distortion shifts atoms by up to 0.01 Å, which is averaged out in the structure that is given.", "The crystal comes out as a metal with its U, which suits insulators: a U favours moments, and an order of charges or orbitals that would open a gap can be missed.", "Spin–orbit coupling takes the ground state's density of states at the Fermi level from 0.14 to 0.29 per eV per atom."]}, "run_times": {"this_property": ["HSE06 single point with band energies, 2 runs (9 atoms, 128 k-points, bands at 4 k-points, spin-polarised): 3.2 to 3.4 min each on 16 vCPUs (Intel Xeon).", "PBEsol+U single point, 3 runs (9 atoms, 18 k-points, spin-polarised): 8 to 10 s each on 4 vCPUs (Intel Xeon), summing to 28 s.", "PBEsol+U search for the lowest filling of the orbitals (9 atoms, 18 k-points, spin-polarised, light settings): 21 s on 4 vCPUs (Intel Xeon).", "Together these used 1.8 vCPU-hours."]}}